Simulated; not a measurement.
{"material": "A free film of polar orthorhombic (Pca2₁) HfO2 with (111) faces, 3 layers of cations thick, at its crystal's own lattice, with 4 × (O replaced by 2 F) on each face of the cell", "series": ["A free film of polar orthorhombic (Pca2₁) HfO2 with (111) faces, 3 layers of cations thick, at its crystal's own lattice, with both faces ended alike. What changes is the ending.", "A free film of polar orthorhombic (Pca2₁) HfO2 with (111) faces, at its crystal's own lattice, with 4 × (O replaced by 2 F) on each face of the cell. What changes is the thickness.", "A free film of HfO2 with faces that come from the fluorite cube's {111}, 3 layers of cations thick, at its crystal's own lattice, with 4 × (O replaced by 2 F) on each face of the cell. What changes is the phase and its face.", "A free film of a compound in the phase polar orthorhombic (Pca2₁) with (111) faces, 3 layers of cations thick, at its crystal's own lattice, with 4 × (O replaced by 2 F) on each face of the cell. What changes is the compound."], "method": "Plane-wave PAW DFT in VASP 6.6.1, with static nuclei and a 600 eV cutoff, on a neutral periodic film of Hf12O16F16 with 14 Å of vacuum and a dipole correction. It was cut from the crystal's r²SCAN+rVV10 structure (indexed on a cell of 5.225, 5.015 and 5.038 Å at 90.0°, 90.0° and 90.0°), with a face of 7.108 × 7.242 Å at 60.8°. Energies are on a 1×2 k-mesh that is shifted off Γ. Levels are on a 2×2 one with Γ, which can miss a band's edge, and so are HSE06's energies, as differences from r²SCAN+rVV10's. One-shot HSE06 is HSE06's energy and levels on r²SCAN+rVV10's orbitals, without self-consistency. There is no vibrational energy, substrate or electrode. The learned potential PET-MAD, with an electrostatic term of ours, relaxed 3248 arrangements of a face on 4 cuts of the crystal, with the inside held, and then 126 whole films. It also relaxed 21 starts made from the forms that like films take at another thickness or strain, in a smaller cell or in a like compound. With steps from PET-MAD, r²SCAN+rVV10 relaxed 19 structures, and this is the lowest that keeps the phase. The others ended +0.06, +0.18, -0.24, +0.33, +0.36, +0.51, +0.57, +0.69, +0.70, +0.75, +0.82, +0.98, +1.15, +1.31, +1.31, +1.37, +1.66 and +1.68 eV from it. No larger cell was searched, and no other phase unless this film or a like one fell into it. Every atom was free, with no symmetry. The other functionals' values are single points on that structure and on its crystal's. By our own marks, a film keeps its phase if at most a twentieth of its middle layers' bonds break, as few are new, and as vectors they lie within 0.35 Å of the crystal's on average. A bond that moves by over 1.2 Å counts as broken.", "known_errors": ["We have no measured energy for this sort of ending.", "The crystals' ionisation energies in HSE06, one-shot or self-consistent, against 9 from photoemission on oxides and GaN: 7% off on average (our mark is 10%), and 3 are too large in size; the changes between them are 71% off (mark 50%), and 24 of 27 go the right way. This missed our marks.", "A search with twice the effort, from another seed, found a lower form, by over 0.02 J/m², in 3 of 34 films with an ending or moved ions that keep their phase. The largest gain was 0.09 J/m², or 8% of their mean surface energy.", "The records give the forms so found, but a film with no such start may have missed as much.", "In PBEsol, Quantum ESPRESSO's energies for each area differ from VASP's by 1.1% on average, in 82 of our bare films.", "On average over the 348 of our bare HfO2 films that had both, one-shot HSE06 differs from self-consistent HSE06 by 0.3% in the energy for each area, +0.05 eV (+0.6%) in the ionisation energy and +0.13 eV (+2.5%) in the gap.", "Another code, our DFT code, with its own PAW files, puts the polar, antipolar and tetragonal crystals' r²SCAN+rVV10 energies over the monoclinic's within 2.1 meV per cation of VASP's, and within 3.5%."], "doubts": ["Some of these results are doubtful; see the notes after them."], "thickness_at_the_crystal's_density_nm": 0.88, "r²SCAN+rVV10_phase": "Of the 42 bonds that its middle has as cut, it has broken 0, and it has made 0 new. As vectors they lie 0.28 Å from the crystal's. The coordination there is 6.5. So it keeps its phase. It is only metastable, as another film that was found lies 0.24 eV a cell (20 meV per cation) lower in r²SCAN+rVV10, at the same lattice. Of the 53 bonds that that one's middle has as cut, it has broken 5, and it has made 0 new. As vectors they lie 0.37 Å from the crystal's. The coordination there is 6.6. So it narrowly fails our marks, and is counted as having left its phase, though it may only be a distorted form of that. Of the compound's crystals that we calculated, each turned and strained to fit, the nearest to its middle is polar orthorhombic (Pca2₁), with the atoms a root-mean-square 0.18 Å off, and the next is rhombohedral (R3), at 0.35 Å. That is no close fit.", "energies": {"about": "The film's energy over that of its crystal and the gases, for the area of its two faces, so it's their mean. The cell takes up 16 HF and gives off 8 H2O, as free molecules at 0 K.", "excess_energy_J_per_m2": {"r²SCAN+rVV10": -0.99, "r²SCAN": -1.187, "PBEsol": -0.957, "LDA": -1.054, "one-shot HSE06": -1.083, "HSE06": -1.089}, "the_compound's_usual_phase": "monoclinic (P2₁/c)", "the_film's_energy_over_that_phase's_crystal_and_the_gases_meV_per_cation": {"r²SCAN+rVV10": -418.0, "r²SCAN": -493.2, "PBEsol": -387.2, "LDA": -443.9, "one-shot HSE06": -434.0, "HSE06": -436.6}, "its_own_crystal's_part_of_that_meV_per_cation": {"r²SCAN+rVV10": 44.8, "r²SCAN": 61.7, "PBEsol": 60.0, "LDA": 48.6, "one-shot HSE06": 71.9, "HSE06": 72.4}, "coverage": "8.91 × (O replaced by 2 F) per nm²", "energy_of_the_change_from_the_bare_film_eV": {"for": "each (O replaced by 2 F)", "r²SCAN+rVV10": -1.871, "r²SCAN": -1.833, "PBEsol": -1.614, "LDA": -1.852, "one-shot HSE06": -1.663, "HSE06": -1.664, "methods_agree_on_the_sign": "yes"}}, "r²SCAN+rVV10_stress": {"about": "The film's stress beyond its crystal's, as the mean of its two faces. It's positive where a face would shrink, and x is along the cell's first axis.", "excess_stress_N_per_m": {"xx": -2.13, "yy": -1.12, "xy": 0.37}}, "r²SCAN+rVV10_polarisation": {"the_crystal's_bound_charge_by_formal_charges": "0.91 e on each face of the cell (33 μC/cm²), positive on the bottom", "cations'_mean_shift_against_the_anions_along_x_y_and_the_normal_A": {"in_the_crystal": [0.204, -0.114, -0.168], "in_the_film's_middle": [0.144, -0.076, -0.008]}, "about_that_shift": "The film's is the crystal's, plus the mean change in each middle cation's offset from the centre of the 8 anions that are its nearest in the unstrained crystal. ", "that_shift_in_the_middle_along_the_crystal's_as_percent_of_it": 48}, "levels_eV": {"the_top's_vacuum_over_the_bottom's": {"r²SCAN+rVV10": 0.43, "r²SCAN": 0.43, "PBEsol": 0.39, "LDA": 0.39, "HSE06": 0.45}, "about_the_edges": "Against the vacuum beside each face. The film's own edges are its last filled and first empty levels, wherever in the film they lie. The crystal's edges are those of the bulk, placed by the mean potential at the middle layers' cations, so they leave out surface states and confinement.", "the_film's_own_edges": {"r²SCAN+rVV10": {"top": {"ionisation_energy": 9.44, "electron_affinity": 4.01}, "bottom": {"ionisation_energy": 9.02, "electron_affinity": 3.58}, "gap": 5.43}, "one-shot HSE06": {"top": {"ionisation_energy": 10.19, "electron_affinity": 3.48}, "bottom": {"ionisation_energy": 9.76, "electron_affinity": 3.06}, "gap": 6.7}, "HSE06": {"top": {"ionisation_energy": 10.31, "electron_affinity": 3.71}, "bottom": {"ionisation_energy": 9.86, "electron_affinity": 3.26}, "gap": 6.6}}, "the_crystal's_edges": {"r²SCAN+rVV10": {"top": {"ionisation_energy": 9.29, "electron_affinity": 4.31}, "bottom": {"ionisation_energy": 8.87, "electron_affinity": 3.89}, "gap": 4.98}, "one-shot HSE06": {"top": {"ionisation_energy": 10.04, "electron_affinity": 3.81}, "bottom": {"ionisation_energy": 9.62, "electron_affinity": 3.39}, "gap": 6.23}, "HSE06": {"top": {"ionisation_energy": 10.17, "electron_affinity": 4.04}, "bottom": {"ionisation_energy": 9.73, "electron_affinity": 3.59}, "gap": 6.14}}, "change_in_the_crystal's_ionisation_energy_from_the_bare_film_as_the_faces'_mean": {"r²SCAN+rVV10": 1.66, "one-shot HSE06": 1.66, "HSE06": 1.82, "methods_agree_on_the_sign": "yes"}}, "r²SCAN+rVV10_structure": {"about": "Coordinations are Hoppe's effective ones, with their weighted bond lengths. An anion's charge is Bader's, with its hydrogens'. A face's anions are those down to 1.2 Å under its outer layer of cations.", "space_group_within_0.05_A": "P1", "its_cut_leaves_two_like_faces": false, "the_crystal": {"coordination": 6.8, "bond_A": 2.131, "bader_charge_e": 2.67, "anions": ["4 O on 3 cations at 2.10 Å, -1.32 e", "4 O on 4 cations at 2.17 Å, -1.34 e"]}, "layers_of_cations_from_the_top": {"coordination": [5.9, 6.5, 6.2], "bond_A": [2.062, 2.1, 2.071], "bader_charge_e": [2.72, 2.7, 2.72]}, "each_face's_anions_and_any_foreign_ones_inside": {"top": ["2 F on 1 cation at 1.89 Å, -0.66 e", "6 F on 2 cations at 2.13 Å, -0.74 e", "2 O on 3 cations at 2.08 Å, -1.30 e", "1 O on 4 cations at 2.24 Å, -1.36 e"], "bottom": ["2 F on 1 cation at 1.89 Å, -0.67 e", "5 F on 2 cations at 2.12 Å, -0.75 e", "1 F on 3 cations at 2.26 Å, -0.77 e", "2 O on 3 cations at 2.07 Å, -1.28 e", "1 O on 4 cations at 2.19 Å, -1.33 e"]}, "cell_A": [[7.108, 0.0, 0.0], [3.538, 6.319, 0.0], [0.0, 0.0, 26.2]], "fractional_positions": {"F": "0.2354 0.1765 0.7320; 0.3412 0.5713 0.7096; 0.9870 0.0169 0.7072; 0.9866 0.5392 0.6778; 0.8121 0.3105 0.6403; 0.3591 0.2617 0.6395; 0.7932 0.9072 0.6336; 0.6309 0.6502 0.5950; 0.1083 0.2300 0.4080; 0.9050 0.0263 0.3752; 0.3964 0.6991 0.3642; 0.9681 0.5885 0.3614; 0.7579 0.3910 0.3317; 0.7671 0.9181 0.2956; 0.4012 0.3685 0.2839; 0.5557 0.7170 0.2680", "Hf": "0.1060 0.7469 0.6675; 0.1123 0.2102 0.6663; 0.3104 0.8566 0.5605; 0.3214 0.3507 0.5592; 0.8022 0.8900 0.5553; 0.7989 0.3769 0.5534; 0.9908 0.0288 0.4494; 0.9814 0.5288 0.4453; 0.4671 0.5773 0.4437; 0.4678 0.0599 0.4386; 0.6583 0.7205 0.3343; 0.6114 0.2043 0.3328", "O": "0.2481 0.9117 0.6360; 0.1495 0.6567 0.5907; 0.0987 0.2624 0.5803; 0.6386 0.2211 0.5669; 0.4818 0.9987 0.5476; 0.0062 0.0039 0.5317; 0.4469 0.5711 0.5221; 0.8841 0.6084 0.5195; 0.2712 0.3185 0.4835; 0.7439 0.9805 0.4725; 0.8061 0.3443 0.4719; 0.3076 0.9122 0.4669; 0.1340 0.6982 0.4413; 0.6644 0.6999 0.4216; 0.5050 0.3179 0.4041; 0.4891 0.0205 0.3611"}}, "notes_on_the_results": {"doubts": ["By formal charges, the crystal's polarisation and any moved ions leave over 11 μC/cm² on each face. So its energy and stress include those of the field and the changed polarisation throughout it, and aren't its faces' own.", "It may be partway to the tetragonal (P4₂/nmc) phase, whose crystal, turned and evenly strained, fits its middle better than its own does: the atoms are a root-mean-square 0.27 Å off, against 0.29.", "It was cut through a plane of cations, which left at least one face grooved or stepped, with its outer plane only partly filled. Its layers here are equal groups of cations in order of their heights as cut, and one may span two planes. It's so thin that our marks say little about its phase.", "It lies on another cut of the crystal than the one that breaks the fewest bonds, on which it ended higher or left its phase. Like films may lie on either cut, and a difference between them can be mainly due to that.", "The bare film that its change counts from lies on another cut of the crystal, so that change includes rearranging the film from one cut to the other.", "No barrier towards the lower film was calculated, so this one may only rest on a shoulder on the way there."]}, "run_times": ["a crystal's r²SCAN+rVV10 relaxation in VASP, with steps from PET-MAD, 6 runs (12 atoms): 264 to 519 s each on 8 vCPUs (AMD EPYC).", "a search of the faces with the learned potential PET-MAD, 8 runs (36 to 44 atoms): 164 to 1,280 s each on 16 vCPUs (AMD EPYC, Intel Xeon).", "a film's r²SCAN+rVV10 relaxation in VASP, with steps from PET-MAD, 22 runs (36 to 44 atoms): 386 to 1,392 s each on 16 vCPUs (AMD EPYC, Intel Xeon).", "relaxations with the learned potential PET-MAD, 7 runs (36 to 44 atoms): 28 to 147 s each on 8 vCPUs (AMD EPYC, Intel Xeon).", "a film's single points in VASP, in r²SCAN+rVV10, r²SCAN, PBEsol and the LDA, with Bader's charges by critic2, 2 runs (36 to 44 atoms): 451 to 633 s each on 16 vCPUs (AMD EPYC, Intel Xeon).", "a film's one-shot HSE06 single point in VASP, after one in r²SCAN+rVV10, 2 runs (36 to 44 atoms): 454 to 1,304 s each on 16 vCPUs (AMD EPYC).", "a film's HSE06 single point in VASP, after one in r²SCAN+rVV10, 2 runs (36 to 44 atoms): 2,577 to 3,395 s each on 32 vCPUs (AMD EPYC, Intel Xeon).", "a crystal's single points in VASP, in r²SCAN+rVV10, r²SCAN, PBEsol and the LDA, with Bader's charges by critic2, 2 runs (12 atoms): 207 to 257 s each on 8 vCPUs (AMD EPYC).", "a crystal's one-shot HSE06 single point in VASP, after one in r²SCAN+rVV10, 3 runs (12 atoms): 124 to 188 s each on 8 vCPUs (AMD EPYC).", "a crystal's HSE06 single point in VASP, after one in r²SCAN+rVV10, 3 runs (12 atoms): 583 to 1,121 s each on 32 vCPUs (AMD EPYC).", "a crystal's r²SCAN+rVV10 relaxation in VASP, with steps from PET-MAD, 3 runs (12 to 24 atoms): 415 to 482 s each on 16 vCPUs (AMD EPYC).", "a crystal's single points in VASP, in r²SCAN+rVV10, r²SCAN, PBEsol and the LDA, with Bader's charges by critic2 (12 atoms): 176 s on 16 vCPUs (AMD EPYC).", "a molecule's r²SCAN+rVV10 relaxation in VASP, and its single points in the other functionals, 2 runs (2 to 3 atoms): 457 to 496 s each on 16 vCPUs (AMD EPYC)."]}